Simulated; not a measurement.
{"formula": "FeSi4P4", "space_group": "P1", "property": "point defect", "of": {"defect": "S on P's site", "site": ["P", "1a", 0.1568, 0.0112, 0.3092]}, "method": {"name": "HSE06 supercell at one k-point, with the atoms held where r²SCAN left them after a search in PBEsol, and corrected for its size", "program": "VASP 6.6.1, with our DFT code for the band gap and the permittivities, and pydefect 0.10.1 for the correction"}, "notes": ["Only the nearest neighbours are listed, so longer bonds may be left out.", "A shallow level's depth isn't the hybrid's own, since the model takes its mass and permittivity from the study in r²SCAN. HSE06 may make the gap of a non-magnetic compound of Fe far too wide, as it does pyrite's by over 1 eV, so levels may lie nearer one edge or both than is given.", "The remaining notes are on the crystal's structure and ground state.", "The gap in r²SCAN is typically 20 to 30% too narrow, by our tests."], "structure": {"cell": {"a": 4.873, "b": 5.545, "c": 6.06, "alpha": 85.34, "beta": 68.37, "gamma": 70.39}, "sites": [["Fe", "1a", 0, 0, 0], ["Si", "1a", 0.2385, 0.3382, 0.431], ["Si", "1a", 0.3458, 0.5999, 0.8853], ["Si", "1a", 0.681, 0.7771, 0.2165], ["Si", "1a", 0.8473, 0.9715, 0.6973], ["P", "1a", 0.1568, 0.0112, 0.3092], ["P", "1a", 0.3296, 0.2194, 0.7686], ["P", "1a", 0.6341, 0.3998, 0.1177], ["P", "1a", 0.7637, 0.6423, 0.5646]], "relaxed_in": "r²SCAN", "starting_structure": "a calculated one from the Materials Project"}, "values": {"host_band_gap_eV": 1.87, "stable_charges": [1, 0], "transition_levels": [{"charges": "+1/0", "above_valence_band_eV": 1.83, "below_conduction_band_eV": 0.04, "kind": "shallow donor"}]}, "ground_state": {"method": "r²SCAN", "program": "our DFT code", "energy_above_hull_meV_per_atom": 0, "magnetic_order": "none"}, "notes_on_the_results": {"notes": ["Charges from +1 to −1 were calculated, in a supercell of 63 atoms whose images lie 9.5 Å apart. There, at one mean-value k-point, away from Γ, VASP relaxed 14 defect structures with PBEsol, and then, with r²SCAN, the best at each charge that the defect held. A relaxation stops, often at its first step in the second functional, once it is predicted to gain under 4 meV more in the first or 8 meV in the second, and that gain is counted. One that runs out of steps may have up to 50 meV left. The size correction (after Kumagai and Oba) uses a static permittivity of 16.7 to 20.0 by axis. Of three sites it is on the one that is lowest at a charge of +1, by 0.05 and 0.13 eV in PBEsol. Its other charges were started only there, and on another site its levels may differ. Of the four sites that P has, only three were calculated.", "VASP then ran HSE06 on three of the defect's structures and on the perfect cell, with the atoms held. Those are the states that were stable in r²SCAN or might become so, and the hybrid hasn't tested any other charge. The valence-band top is the perfect cell's highest level, moved by r²SCAN's step from its k-point to the true top, and the gap of 1.9 eV is HSE06's by our DFT code.", "As the Fermi level rises through the gap, the defect's charge goes from +1 to 0. (+1/0) is shallow: no deeper state of its electron was found, and a hydrogen-like model with a calculated band mass of 1 free-electron masses binds it by roughly 0.042 eV. No negative state was found to be stable in the gap (though the crossing (+1/−1) lies only 0.06 eV inside the conduction band).", "Counting from the valence-band top, the study from r²SCAN's energies, in the same gap, has (+1/0) shallow, about 0.042 eV from the conduction-band bottom by a hydrogen-like model.", "At a charge of +1, it has 3 Si at 2.20 to 2.38 Å and 1 Fe at 2.33 Å, where P had 3 Si at 2.22 to 2.32 Å and 1 Fe at 2.28 Å.", "This method can miss carriers that trap themselves on low-spin Co in its oxides, so it may miss one on Fe here, and a shallow level may in truth be deep. At a charge of −1 the extra electrons spread widely from each of the search's usual starting structures that settled in PBEsol, whose conduction band lies too low. So four distorted starting structures were relaxed again at a k-point where that band lies 0.29 eV higher. The lowest structure that kept those electrons localised wasn't the best at that charge back at the usual k-point. A DX centre isn't ruled out."], "on_the_method": {"known_error": "Twenty donors' levels were 0.13 eV from measured ones on average, but the eight deeper than 0.1 eV were 0.3 off and the worst 1.2."}}, "run_times": {"this_property": ["Our DFT code, r²SCAN single point (9 atoms, 75 k-points): 10 s on 4 vCPUs (Intel Xeon 6975P-C).", "Our DFT code, HSE06 single point with band energies (9 atoms, 120 k-points, bands at 8 k-points): 3.6 min on 16 vCPUs (AMD EPYC).", "Our DFT code, r²SCAN single point with band energies (9 atoms, 150 k-points, bands at 4 k-points): 14 s on 4 vCPUs (Intel Xeon 6975P-C).", "Our DFT code, r²SCAN DFPT Γ-point phonons, permittivity and Born charges with their ground state (9 atoms, 120 k-points, further k-points of its own for the field's response): 60 s on 16 vCPUs (AMD EPYC).", "pydefect, finite-size charge corrections, 16 runs: 1 to 2 s each on 4 vCPUs (AMD EPYC), summing to 17 s.", "Its runs, timed or not, include those on the perfect crystal, and the semilocal search for the defect's structures."]}}